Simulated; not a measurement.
{"formula": "PtSe", "space_group": "R-3m", "property": "surface energy and work function", "of": {"face": "(0 0 0 1)", "termination": "Se, with Pt at 1.13 Å beneath it as cut"}, "method": {"name": "r²SCAN+rVV10 on a slab", "program": "dft", "known_error": "In our r²SCAN tests, work functions were 0.2 eV too low on average and up to 0.7 (37 faces of 16 crystals), and five elements' mean surface energies within 21% of measurement; compounds' are untested."}, "notes": ["The surface stress is rough: in our test on one face of a metal, it went from 0.8 to 1.9 N/m with the mesh and the thickness.", "Layers, chains or molecules can stay where the learned potential left them, with forces under the limit, so the outer atoms' moves are unsure.", "The cut breaks no bond between nearest neighbours.", "The slab is bare and stoichiometric. A learned potential (PET-OMat) chose its cut and starting positions, from which r²SCAN+rVV10 relaxed it. A reconstruction may have been missed, and no other thickness was tried.", "The values leave out spin–orbit coupling."], "caution": "The crystal's structure or ground state is in some doubt; see the notes after the results.", "structure": {"cell": {"a": 3.743, "c": 19.433}, "sites": [["Pt", "6c", 0, 0, 0.1256], ["Se", "6c", 0, 0, 0.4007]], "relaxed_in": "r²SCAN+rVV10", "starting_structure": "a calculated one from the Alexandria database", "slab": {"atoms": 8, "thickness_A": 13.0, "surface_cell": {"a": 3.74, "b": 3.74, "gamma": 120.0}}}, "values": {"surface_energy_J_per_m2": 0.33, "cleavage_energy_meV_per_A2": 41.0, "work_function_eV": 5.2, "tensile_surface_stress_averaged_over_directions_N_per_m": 0.2, "outer_atoms_move_out_from_slab_middle_A": {"Se": -0.01}}, "ground_state": {"method": "r²SCAN+rVV10", "program": "dft", "energy_above_hull_meV_per_atom": 65, "magnetic_order": "none"}, "notes_on_the_results": {"notes": ["The remaining notes are on the crystal's structure and ground state.", "Another structure of this formula, one built by analogy with a form of PdSe, in space group P4_2/m, lies 40 meV per atom below the crystal."]}, "run_times": {"this_property": ["The learned potential PET-OMat, first guess at the structure, which DFT may not use (4 atoms): 10 s on 4 vCPUs (AMD EPYC).", "The learned potential PET-OMat, screening and relaxations of candidate slabs, 3 runs (at most 112 atoms): from 44 s (1 face) to 83 s (13 faces) on 16 vCPUs, summing to 2.9 min.", "r²SCAN+rVV10 relaxation in a fixed cell, 3 runs (cell with vacuum): from 10 s (8 atoms, 100 k-points, 4 steps) to 2.7 min (56 atoms, 15 k-points, 6 steps) on 16 vCPUs, summing to 5.5 min.", "r²SCAN+rVV10 single point, 2 runs: 24 s (8 atoms, 225 k-points, cell with vacuum) and 60 s (4 atoms, 2,475 k-points) on 4 vCPUs (Intel Xeon).", "r²SCAN+rVV10 single point, 4 runs: from 43 s (8 atoms, 1,560 k-points) to 5.0 min (56 atoms, 40 k-points, cell with vacuum) on 16 vCPUs, summing to 10 min.", "Together these used 5.0 vCPU-hours.", "These runs were for 3 cuts of its faces together."]}}